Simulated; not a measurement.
{"formula": "AlSiTe3", "space_group": "P-31m", "property": "dielectric response", "method": {"name": "r²SCAN perturbation theory for the field, and r²SCAN+rVV10 finite displacements for the vibrations, at 0 K", "program": "dft", "known_error": "In our tests against measurements, in r²SCAN, electronic permittivities of main-group and closed-shell compounds were typically 4% too high (65 crystals), and static ones under 20 were 4% off (85, mostly measured at room temperature)."}, "notes": ["In our tests on crystals that have gaps under 1.5 eV and no Pb or Bi, the electronic permittivity was up to 40% off.", "The indices and the reflectance, at normal incidence, hold well below the gap and above the vibrations, and the polarisability is by Clausius and Mossotti's relation. A single permittivity is a mean over directions, and the single index and the reflectance follow from the mean electronic permittivity. The principal indices are listed lowest first, and the birefringence is their spread.", "Tensors have x along a and y in the plane of a and b, and a Born tensor is that of the atom at its site's listed position, with a row for each direction of the field.", "The listed frequencies are harmonic, at Γ and transverse, with each degenerate set given once. Stability away from Γ wasn't calculated.", "The values leave out spin–orbit coupling.", "The remaining notes are on the crystal's structure and ground state.", "The gap in r²SCAN+rVV10 is typically 20 to 30% too narrow, by our tests.", "With spin–orbit coupling a gap in r²SCAN+rVV10 is usually too narrow, so it needn't be nearer the real one than the gap without."], "values": {"static_permittivity": 13.3, "electronic_permittivity": 9.5, "ionic_permittivity": 3.79, "refractive_index": 3.08, "principal_refractive_indices": [2.511, 3.331, 3.331], "birefringence": 0.819, "reflectance_below_the_gap": 0.26, "electronic_polarisability_Å3_per_formula_unit": 25.7, "static_permittivity_tensor": [[16.5, 0, 0], [0, 16.5, 0], [0, 0, 6.76]], "electronic_permittivity_tensor": [[11.1, 0, 0], [0, 11.1, 0], [0, 0, 6.31]], "born_charges_e": [{"site": "Al", "mean": 3.04, "tensor": [[3.72, 0, 0], [0, 3.72, 0], [0, 0, 1.66]]}, {"site": "Si", "mean": 1.51, "tensor": [[2.12, 0, 0], [0, 2.12, 0], [0, 0, 0.3]]}, {"site": "Te", "mean": -1.52, "tensor": [[-2.1, 0, 0.38], [0, -1.79, 0], [0.14, 0, -0.65]]}], "infrared_active_frequencies_cm-1": [85, 89, 109, 203, 206, 309, 366], "permittivity_that_each_adds": [0.1, 0.0, 0.04, 3.21, 0.02, 0.13, 0.29], "other_optical_frequencies_cm-1": [69, 69, 97, 107, 117, 119, 153, 202, 221, 368, 508], "highest_polar_longitudinal_frequency_cm-1": 375}, "structure": {"cell": {"a": 6.863, "c": 7.15}, "sites": [["Al", "2c", "1/3", "2/3", 0], ["Si", "2e", 0, 0, 0.1595], ["Te", "6k", 0.3541, 0, 0.2475]], "relaxed_in": "r²SCAN+rVV10", "starting_structure": "a calculated one from the Materials Project"}, "ground_state": {"method": "r²SCAN+rVV10", "program": "dft", "energy_above_hull_meV_per_atom": 0, "magnetic_order": "none"}, "notes_on_the_results": {"notes": ["Of the 3.79 that the ions add to the mean permittivity, 3.21 comes from the vibration at 203 cm⁻¹ (kinetic energy 91% Al). The polar vibrations' mean frequency, weighted by what each adds and taken over inverse squares, is 208 cm⁻¹. That leaves out those under 109 cm⁻¹, which together add only 0.10.", "The lowest optical vibration's kinetic energy is 90% Te and 10% Al, and the highest one's 99% Si.", "The structure's symmetry forbids piezoelectricity."]}, "run_times": {"this_property": ["r²SCAN+rVV10 finite-difference Γ-point phonons with their ground state (10 atoms, 4×4×4 k-mesh): 1.8 min on 4 vCPUs (Intel Xeon 6975P-C).", "r²SCAN DFPT permittivity and Born charges with their ground state (10 atoms, 4×4×4 k-mesh, 6×6×6 k-mesh for the density and further k-points of its own for the field's response): 54 s on 16 vCPUs (AMD EPYC).", "Together these used 22 vCPU-minutes."]}}